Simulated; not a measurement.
{"formula": "Ni5Cu", "space_group": "P-6m2", "property": "relaxed structure and formation energy", "method": {"name": "r²SCAN", "program": "dft", "known_error": "On magnetic metals in our tests, it missed measured formation enthalpies by 0.08 eV per atom and volumes by 2% on average. Its competing phases and elements may have used any of our builds. Put on one zero, their energies agreed within 0.13 meV per atom in nine of ten, but about one magnetic run in fifty ended in another state."}, "notes": ["A learned potential took the relaxation's first steps, and DFT finished it. No distortion of lower symmetry was looked for, except any that an order of spins or orbitals brings, so the crystal may be unstable against one.", "The hull is built from a list of measured and predicted phases of these elements, in the same method. Most of those were relaxed by a learned potential and then loosely by DFT, which in a few left the potential's cell as it was.", "In our tests the cohesive energies of 22 transition metals missed by 0.4 eV per atom on average, and a compound carries its elements' errors in proportion.", "The states at the Fermi level are averaged over about 0.1 eV.", "A label such as Ni1 counts that element's sites, in the structure's order.", "The formation energy is relative to ferromagnetic fcc Ni and fcc Cu.", "r²SCAN can give a metal moments that are too large, or that the real one lacks, and can choose the wrong order."], "caution": "Some of these results are doubtful; see the notes after them.", "values": {"formation_energy_eV_per_atom": 0.049, "energy_above_hull_meV_per_atom": 49, "cohesive_energy_eV_per_atom": 4.48, "band_gap_eV": 0.0, "states_at_fermi_level_per_eV_per_atom": 1.08, "unenhanced_sommerfeld_coefficient_mJ_per_K2_per_mol_of_atoms": 2.55, "density_g_per_cm3": 9.23, "volume_Å3_per_atom": 10.71, "magnetic_order": "antiferromagnetic", "kind_of_order_is_decided_in_this_method": false, "net_moment_μB_per_formula_unit": 0.0, "dimensions_of_bonding": 3, "is_polar": false, "nearest_neighbours_Å": {"Ni–Ni": 2.45, "Cu–Cu": 2.46}, "neighbours": {"Ni1": "12 Ni (6 at 2.46 and 6 at 2.47 Å) [anticuboctahedron]", "Ni2": "9 Ni (3 at 2.45 and 6 at 2.46 Å) and 3 Cu at 2.53 Å [anticuboctahedron]", "Ni3": "12 Ni (3 at 2.45, 6 at 2.46 and 3 at 2.47 Å) [anticuboctahedron]", "Cu": "6 Cu at 2.46 Å and 6 Ni at 2.53 Å [anticuboctahedron]"}, "lowest_mixture_of_other_formulas": [{"formula": "Ni", "share_of_atoms": 0.833}, {"formula": "Cu", "share_of_atoms": 0.167}], "energy_above_that_mixture_meV_per_atom": 49}, "structure": {"cell": {"a": 2.464, "c": 12.216}, "sites": [["Ni", "1a", 0, 0, 0], ["Ni", "2g", 0, 0, 0.3291], ["Ni", "2h", "1/3", "2/3", 0.1658], ["Cu", "1d", "1/3", "2/3", 0.5]], "relaxed_in": "r²SCAN", "before_relaxation": {"source": "a calculated one from the Alexandria database", "space_group": "P-6m2", "cell": {"a": 2.494, "c": 12.323}, "sites": [["Ni", "1a", 0, 0, 0], ["Ni", "2g", 0, 0, 0.3295], ["Ni", "2h", "1/3", "2/3", 0.165], ["Cu", "1d", "1/3", "2/3", 0.5]]}}, "notes_on_the_results": {"notes": ["Another structure of this formula, one from Alexandria in space group P4/mmm, lies 25 meV per atom below the crystal. That structure has a formation energy of 0.024 eV per atom and 10.7 Å³ per atom, and is listed with 6 atoms in its primitive cell. On its own mesh of k-points, that structure's gap is zero in r²SCAN.", "The magnetic order is undecided, since the lowest states are too close to rank with confidence."]}, "run_times": {"relaxation_and_ground_state": ["The learned potential PET-OMat, first guess at the structure, which DFT may not use (6 atoms): 7 s on 4 vCPUs (Intel Xeon).", "r²SCAN single point, 16 runs: from 15 s (6 atoms, 1,024 k-points, light settings) to 1.9 min (12 atoms, 512 k-points, spin-polarised, light settings) on 4 vCPUs (Intel Xeon), summing to 15 min.", "r²SCAN single point, 5 runs (spin-polarised): from 57 s (12 atoms, 800 k-points) to 88 s (12 atoms, 512 k-points, light settings) on 16 vCPUs, summing to 5.5 min.", "r²SCAN relaxation (6 atoms, 675 k-points, spin-polarised, 5 steps): 40 s on 4 vCPUs (Intel Xeon).", "r²SCAN relaxation, 3 runs (spin-polarised): from 10 s (6 atoms, 1,600 k-points, 5 steps) to 52 s (12 atoms, 800 k-points, 5 steps) on 16 vCPUs, summing to 1.7 min.", "r²SCAN single point, 6 runs (12 atoms, 512 k-points, spin-polarised, light settings): 28 s to 5.3 min each on 16 vCPUs, summing to 15 min.", "r²SCAN single point with band energies (12 atoms, 800 k-points, bands at 158 k-points, spin-polarised): 89 s on 16 vCPUs (Intel Xeon).", "Together these used 7.3 vCPU-hours."]}}